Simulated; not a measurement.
{"formula": "Ir2PdSn4", "space_group": "R-3m", "property": "plasma frequency and Fermi velocity", "method": {"name": "r²SCAN", "program": "The DFT code and BoltzTraP2 26.3.1", "known_error": "In our tests on 28 metals, its plasma frequencies missed the measured ones by 13% in the median and were mostly too high, most of all in the magnets Fe and FeSn, at 1.7 and 2.6 times the measured."}, "notes": ["BoltzTraP2 interpolated the bands from 169 irreducible k-points. The sums over the Fermi surface are at 300 K, without spin–orbit coupling. The plasma frequency is Drude's, unscreened. All electrons are taken to have one mean free path λ, which isn't calculated. Correlations that make electrons heavier are left out."], "values": {"plasma_frequency_eV": 5.44, "rms_fermi_velocity_1e5_m_per_s": 7.68, "resistivity_times_mean_free_path_1e-16_ohm_m2": 13.5, "lowest_plasma_frequency_eV": 3.05, "highest_plasma_frequency_eV": 6.31, "resistivity_times_mean_free_path_along_best_axis_1e-16_ohm_m2": 10.2, "resistivity_times_mean_free_path_along_worst_axis_1e-16_ohm_m2": 38.4}, "structure": {"cell": {"a": 4.204, "c": 28.242}, "sites": [["Ir", "6c", 0, 0, 0.0982], ["Pd", "3a", 0, 0, 0], ["Sn", "6c", 0, 0, 0.1984], ["Sn", "6c", 0, 0, 0.3826]], "relaxed_in": "r²SCAN", "starting_structure": "a calculated one from the Alexandria database"}, "ground_state": {"method": "r²SCAN", "program": "dft", "energy_above_hull_meV_per_atom": 33, "magnetic_order": "none"}, "notes_on_the_results": {"notes": ["The plasma frequency is 6.31 eV in the ab plane and 3.05 along c, with a root mean square of 5.44. On their own k-mesh, these sums have 0.40 states per eV and atom at the Fermi level.", "The resistivity times λ is 10.2 × 10⁻¹⁶ Ω m² in the ab plane and 38.4 along c, with a harmonic mean of 13.5."]}, "run_times": {"this_property": ["r²SCAN single point with band energies, 2 runs (7 atoms, 392 k-points): 27 s (bands at 66 k-points) and 43 s (bands at 169 k-points) on 4 vCPUs (Intel Xeon).", "r²SCAN single point with band energies (7 atoms, 392 k-points, bands at 320 k-points): 9 s on 16 vCPUs (Intel Xeon).", "BoltzTraP2, band interpolation and Boltzmann transport, 2 runs (7 atoms, 6 bands): 8 s (66 irreducible k-points) and 10 s (169 irreducible k-points) on 4 vCPUs (Intel Xeon).", "Together these used 8.3 vCPU-minutes."]}}